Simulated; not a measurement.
{"formula": "Ba6IrSe2Br3", "space_group": "C2/m", "property": "band gap", "method": {"name": "HSE06, without phonons or spin–orbit coupling", "program": "dft", "known_error": "In our tests HSE06 and r²SCAN disagreed on which magnets are half-metals, as on Co₂MnSi and Co₂FeSi, and we have no test of one spin's gap against measurement."}, "notes": ["HSE06 exaggerates a metal's splitting of the spins, and can make a half-metal of one that really has no such gap, or no moments.", "The calculation keeps the crystal's symmetry, so it could miss a gap that needs orbitals or charges to order, or atoms to pair.", "An atomic sphere holds only a third to three quarters of a 4d or 5d ion's spin.", "The remaining notes are on the crystal's structure and ground state.", "r²SCAN+rVV10 can give a metal moments that are too large, or that the real one lacks, and can choose the wrong order."], "caution": "The crystal's structure or ground state is in some doubt; see the notes after the results.", "values": {"band_gap_eV": 0.0, "sizes_of_the_largest_moments_within_atomic_spheres_μB": {"Ir": 0.14}}, "structure": {"cell": {"a": 8.15, "b": 13.947, "c": 8.156, "beta": 109.71}, "sites": [["Ba", "4i", 0.2425, 0, 0.7712], ["Ba", "8j", 0.2269, 0.1536, 0.2177], ["Ir", "2a", 0, 0, 0], ["Se", "4g", 0, 0.3326, 0], ["Br", "2d", 0, 0.5, 0.5], ["Br", "4h", 0, 0.1789, 0.5]], "relaxed_in": "r²SCAN+rVV10", "starting_structure": "a calculated one from the Alexandria database"}, "ground_state": {"method": "r²SCAN+rVV10", "program": "dft", "energy_above_hull_meV_per_atom": 14, "band_gap_eV": 0.0, "band_gap_with_spin_orbit_eV": 0.0, "magnetic_order": "ferromagnetic", "kind_of_order_is_decided_in_this_method": false}, "notes_on_the_results": {"notes": ["It is a half-metal in HSE06: the minority spin has a gap of 2.75 eV, with the Fermi level about 2.6 eV above the gap's lower edge.", "In r²SCAN+rVV10 it is a half-metal too.", "The remaining notes are on the crystal's structure and ground state.", "The magnetic order is undecided, since a rougher run with opposed spins, which are slight within the atomic spheres, ended near or below parallel spins and wasn't followed up."]}, "run_times": {"this_property": ["HSE06 single point with band energies (12 atoms, 36 k-points, bands at 10 k-points, spin-polarised): 63 s on 32 vCPUs (Intel Xeon).", "PBEsol+U single point (12 atoms, 8 k-points, spin-polarised): 11 s on 4 vCPUs (Intel Xeon).", "HSE06 single point (12 atoms, 36 k-points, spin-polarised): 48 s on 32 vCPUs (Intel Xeon).", "Together these used 60 vCPU-minutes."]}}